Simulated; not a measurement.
{"property": "adsorption energy", "adsorbate": "EtOH", "adsorbate_name": "ethanol", "adsorbate_formula": "C2H6O", "surface": "bare Rh(111)", "series": ["Adsorption of water and the alcohols, ROH, on bare Rh(111), changing the group R", "Adsorption of ethyl compounds, EtX, on bare Rh(111), changing the head group X", "Adsorption of EtOH on the close-packed faces of bare metals, changing the metal"], "definition": "The energy of the slab with one adsorbate, less those of the relaxed clean slab and the free adsorbate, so that a negative one means binding. It has no zero-point, thermal or spin–orbit term.", "method": "Plane-wave PAW DFT, with a dipole correction and Gaussian smearing of 0.2 eV, extrapolated to none. r²SCAN+rVV10 relaxed the slabs at a cutoff of 570 eV with a shifted 2×2 mesh, and their energies are single points with a Γ-centred 3×3 mesh. rev-vdW-DF2 and vdW-DF2 each relaxed the lowest structure and its references again, with no search of its own (so a looser form may be lower in it) and with the slab scaled to its own lattice, at 510 eV (570 for vdW-DF2). The free adsorbate is in a box, at Γ with 0.01 eV of smearing, relaxed from a conformer that the learned potential OrbMol chose. The DFT code's cutoffs are the middle of a smooth edge, and its single points have its search for lower electronic states. The slab's runs have no spin, though r²SCAN+rVV10 would lower the clean one's free energy at this smearing by 0.10 eV by making it magnetic, which is probably an artefact.", "slab": "The slab was cut from the bulk crystal, with 4 atomic layers. The lowest 2 are held at the bulk's places. Its cell has 64 Rh, and one adsorbate on one side, which is 1.01 per nm².", "search": "The learned potential PET-MAD with D3 and another learned potential proposed poses from 240 starts and 48 further moves. DFT took a few steps in 10 trials, and went on to relax 5. The search was for the whole molecule, and didn't look for its reactions, whose products may lie much lower. Starts were put in contact, so a barrier may lie between the gas and a structure here.", "known_errors": "Against 16 measured energies of NH₃ and small organic molecules on Cu, Ag, Au and Pt, r²SCAN+rVV10 failed our check. It missed them by 0.22 eV on average (31% of their mean), always binding too strongly, and changes between like cases by 0.22 eV (42%). The other methods' errors in the energies were 11% in rev-vdW-DF2, 34% in vdW-DF2 and 55% in RPBE (4 cases). Against the RPA on its own structures, on Cu, Ru, Mo and TiN, r²SCAN+rVV10 bound molecules more strongly by 0.42 eV on average (44%, in 38 cases), and atoms and radicals by 0.45 eV (12%, in 17). rev-vdW-DF2 did so by 21% and 13%. In 70 random cases, two searches that were at least as thorough as this one differed by over 0.05 eV in five (by up to 1.2 eV, or about 50%), and in a sixth only one of them found a minimum with the molecule whole. So a lower structure is missed in a few per cent or more. In 25 cases, 1.3 to 2 times the area moved the energy by 0.02 eV on average (1%), and 0.19 at most. On ten metallic faces two more held layers moved CO's and O's energies by 0.06 eV on average (2%), and by 0.13 at most.", "adsorption_energy_eV": {"r²SCAN+rVV10": -0.94, "rev-vdW-DF2": -0.75, "vdW-DF2": -0.58}, "agreement": "The 3 functionals agree on the sign. They span 0.36 eV, or 38% of r²SCAN+rVV10's value.", "log10_of_the_desorption_rate_per_s": {"about": "Only an estimate, which takes the binding energy for the barrier. Its prefactor of 1e16 per second is assumed, and could be off by two or three powers of ten. Each 0.1 eV of error in the energy is about another, and r²SCAN+rVV10 mostly binds too strongly, so the true rate is probably higher, and may lie outside the range. A reaction may come first.", "150 °C": {"r²SCAN+rVV10": 5, "range_over_the_functionals": [5, 9]}, "300 °C": {"r²SCAN+rVV10": 8, "range_over_the_functionals": [8, 11]}}, "in_r²SCAN+rVV10": {"geometry": {"about": "A bond here is a distance within 0.4 Å of the sum of two covalent radii, or 0.3 Å with H.", "binding": "Its O is bonded to 1 Rh of the surface.", "bonds_to_the_surface": {"adsorbate O (which had bonds to 1 C and 1 H) to surface Rh": {"ang": [2.23], "bond_index_ICOBI": [0.21]}}, "height_of_its_lowest_O_over_the_outermost_Rh_ang": 2.29, "its_most_changed_bonds_free_and_adsorbed_ang": {"C–O": [[1.426, 1.453]], "C–H": [[1.09, 1.102], [1.098, 1.093], [1.098, 1.101], [1.09, 1.091]], "O–H": [[0.96, 0.97]]}, "angles_free_and_adsorbed_deg": {"at its bonded O": [[108.3], [108.8]]}, "largest_move_in_the_slab_but_for_H_ang": {"Rh": 0.08}, "shortest_distance_to_its_periodic_images_ang": 7.12}, "parts_of_the_energy_eV": {"straining_the_slab": 0.04, "straining_the_adsorbate": 0.03, "joining_the_two_in_those_shapes": -1.01}, "rVV10's_term_within_the_whole_eV": -0.34, "bader_charges_e": {"net_on_the_adsorbate's_atoms": 0.05, "at_its_closest_bonds_before_and_after": {"adsorbate O (which had bonds to 1 C and 1 H)": [-1.11, -1.1], "surface Rh": [-0.06, 0.11]}}, "dipole_of_the_free_adsorbate_debye": 1.54, "work_function_clean_and_covered_eV": [5.23, 4.32], "d_band_centre_of_the_clean_site_from_the_fermi_level_eV": {"Rh": -1.91}, "structure": {"about": "In Å, from the slab's nearest atom, with z along the outward normal.", "cell_ang": [[10.714, 0.0, 0.0], [-5.357, 9.279, 0.0], [0.0, 0.0, 27.0]], "adsorbate": ["C 0.93 -1.79 3.22", "C -0.39 -1.11 3.00", "O -0.16 0.10 2.22", "H 1.63 -1.14 3.74", "H 1.38 -2.09 2.27", "H 0.78 -2.70 3.81", "H -1.09 -1.76 2.45", "H -0.86 -0.81 3.94", "H -0.96 0.65 2.25"], "nearest_atoms_of_the_slab": ["Rh 0.00 0.00 0.00", "Rh 1.34 -2.33 -0.08", "Rh -1.36 -2.33 -0.08", "Rh -1.36 2.34 -0.08", "Rh -2.71 0.00 -0.08", "Rh 2.69 0.00 -0.08", "Rh 4.02 -2.32 -0.08", "Rh 1.34 2.33 -0.08", "Rh 2.67 -4.64 -0.08", "Rh -0.01 -4.64 -0.08"]}}, "as_the_other_functionals_relaxed_it": {"rev-vdW-DF2": {"lattice_longer_by_percent": 0.6, "bond_from_its_O_to_Rh_ang": 2.25}, "vdW-DF2": {"lattice_longer_by_percent": 4.3, "bond_from_its_O_to_Rh_ang": 2.38}}, "orbital_levels_from_the_vacuum_eV": {"about": "An empty level within 1.2 eV of the vacuum is left out.", "r²SCAN+rVV10": {"free_adsorbate": {"highest_filled": -6.51}}}, "runs_below": "They are those on the slab with its adsorbate, and any that ran out of memory. The references' had like inputs, and are left out with their warnings. The first steps were stopped after six on purpose, which the DFT code can call a failure.", "run_times": ["relaxations with a learned potential, and not DFT (73 atoms): 10 s on one shared H100.", "search for poses with the learned potential PET-MAD-S 1.6.0 and D3 (73 atoms): 1,541 s on 16 vCPUs (Intel Xeon).", "r²SCAN+rVV10 first steps from several poses in the DFT code, 3 runs (73 atoms): 902 to 1,856 s each on 8 vCPUs (AMD EPYC, Intel Xeon).", "r²SCAN+rVV10 relaxation, 4 runs (73 atoms): 237 to 2,708 s each on 8 vCPUs (AMD EPYC, Intel Xeon).", "r²SCAN+rVV10 single point, 2 runs (73 atoms): 713 to 2,138 s each on 8 vCPUs (Intel Xeon).", "rev-vdW-DF2 relaxation (73 atoms): 212 s on 8 vCPUs (AMD EPYC).", "rev-vdW-DF2 single point (73 atoms): 211 s on 8 vCPUs (Intel Xeon).", "vdW-DF2 relaxation (73 atoms): 334 s on 8 vCPUs (AMD EPYC).", "vdW-DF2 single point (73 atoms): 282 s on 8 vCPUs (Intel Xeon)."]}